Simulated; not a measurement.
{"formula": "Rb2UNpSe6", "space_group": "Fm-3m", "property": "orbital make-up of the electronic states", "method": {"name": "r²SCAN+rVV10, with Löwdin's projections of the states", "program": "our DFT code", "known_error": "In our tests on 61 crystals, our DFT code and VASP agreed within 0.05 eV on a centre and 1 point on a share nine times in ten, but another choice of orbitals often changes a share by 10 to 60% of itself, and typically moves a centre by 0.1 eV, or by 0.3 for an early metal's d and 0.7 for a metal's p."}, "notes": ["Our DFT code projects the states on free atoms' orbitals, made orthogonal by Löwdin's method, and our own script averages over energy, so counts and shares are approximate.", "A shell's centre is the mean energy of the middle 80% of its filled states, over all its element's atoms, and its marks are the means around their 10% and 90% points. Its count includes its share of the bonds, so a formally empty shell has one too.", "Energies are from the valence-band top, and states are counted down to −12 eV, or −17 for Rb 4p, U 6d, Np 6d and Se 4p. A shell may have gaps between its marks, so its centre is a mean and needn't be a level. Weight in a distant band can pull a mark far out, and the centre too.", "In reality the 5f states of U and Np are much changed by spin–orbit coupling and by correlation, which are left out, so their figures are only a rough guide.", "The shares of the highest filled and the lowest empty state are means over any states that are degenerate with them. Those within 0.3 eV can differ, since a flatter band nearby can outweigh that state.", "The rest of the states lies in shells that aren't named, such as most elements' outer s, or in no orbital, as between the atoms. Most metals' empty p shells aren't projected on, so their neighbours' counts and shares take in part of that weight.", "The d shells of U and Np are wide enough to take in part of the neighbours' states, so their weight in the filled states can be too high.", "These states are calculated without spin–orbit coupling, which would split Rb 4p and Se 4p, and could mix or swap the make-up of the band edges.", "The remaining notes are on the crystal's structure and ground state.", "A partly filled 5f shell has several states in r²SCAN, and a calculation can end in one that is up to 0.1 eV per atom above the lowest, with another gap and another ranking of the magnetic orders.", "The ground state's moments on uranium and neptunium are the spins alone, without the orbital moments that spin–orbit coupling brings. The real moments on uranium and neptunium, and their order, may be quite different, or they may vanish.", "r²SCAN puts the filled 5f levels of uranium and neptunium too high and the empty ones too low, so the real gap may be much wider than r²SCAN's.", "With spin–orbit coupling a gap in r²SCAN+rVV10 is usually too narrow, so it needn't be nearer the real one than the gap without.", "r²SCAN+rVV10 can choose the wrong magnetic order, or give one to a crystal that really has none."], "caution": "The crystal's structure or ground state is in some doubt; see the notes after the results.", "structure": {"cell": {"a": 10.848}, "sites": [["Rb", "8c", 0.25, 0.25, 0.25], ["U", "4a", 0, 0, 0], ["Np", "4b", 0.5, 0.5, 0.5], ["Se", "24e", 0.2455, 0, 0]], "relaxed_in": "r²SCAN+rVV10", "starting_structure": "a calculated one from the Alexandria database"}, "values": {"filled_shells": {"Rb 4p": {"electrons_per_atom": 6.0, "centre_eV": -10.84, "lower_mark_eV": -10.9, "upper_mark_eV": -10.8}, "U 6d": {"electrons_per_atom": 2.9, "centre_eV": null, "lower_mark_eV": null, "upper_mark_eV": -2.2}, "U 5f": {"electrons_per_atom": 2.9, "centre_eV": -1.67, "lower_mark_eV": -2.5, "upper_mark_eV": -0.7}, "Np 6d": {"electrons_per_atom": 2.5, "centre_eV": null, "lower_mark_eV": null, "upper_mark_eV": -1.9}, "Np 5f": {"electrons_per_atom": 4.0, "centre_eV": -1.35, "lower_mark_eV": -2.2, "upper_mark_eV": -0.6}, "Se 4p": {"electrons_per_atom": 4.4, "centre_eV": -2.24, "lower_mark_eV": -3.6, "upper_mark_eV": -0.9}}, "shares_within_0.3_eV_of_the_valence_band_top_percent": {"Se 4p": 78, "Np 5f": 12, "U 5f": 8, "Np 6d": 1, "the rest": 1}, "shares_within_0.3_eV_of_the_conduction_band_bottom_percent": {"U 5f": 82, "Np 5f": 9, "Se 4p": 7, "Np 6d": 1, "the rest": 1}, "shares_of_the_highest_filled_state_percent": {"Se 4p": 100}, "shares_of_the_lowest_empty_state_percent": {"U 5f": 75, "Np 5f": 18, "Se 4p": 3, "Np 6d": 3, "the rest": 1}, "other_spins_edge_below_the_valence_band_top_eV": 0.15, "other_spins_edge_above_the_conduction_band_bottom_eV": 0.2, "top_and_bottom_have_opposite_spins": false}, "ground_state": {"method": "r²SCAN+rVV10", "program": "our DFT code", "energy_above_hull_meV_per_atom": 79, "magnetic_order": "ferromagnetic", "kind_of_order_is_decided_in_this_method": false}, "notes_on_the_results": {"notes": ["Part of U 6d lies far down, among the s bands, which pull its lower mark down to −12.5 eV, and can pull its centre too, which comes out at −4.54 eV, so neither is given as a value.", "Part of Np 6d lies far down, among the s bands, which pull its lower mark down to −12.4 eV, and can pull its centre too, which comes out at −4.22 eV, so neither is given as a value.", "The highest energy at which Rb 4p holds most of the states is −10.74 eV, and the next band begins 6.20 eV above that.", "The remaining notes are on the crystal's structure and ground state.", "The magnetic order is undecided, since the orders that were compared may have ended in different structures or states."]}, "run_times": {"this_property": ["Our DFT code, r²SCAN+rVV10 single point with density of states (10 atoms, 5×5×5 k-mesh, 9×9×9 k-mesh for the density of states, spin-polarised): 48 s on 16 vCPUs (Intel Xeon)."]}}